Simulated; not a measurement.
{"formula": "Zr3GeO", "space_group": "Cmcm", "property": "vacancy", "of": {"defect": "Ge vacancy", "charge": 0}, "method": {"name": "r²SCAN supercell, relaxed in a fixed cell", "program": "dft", "known_error": "In 25 pure metals the vacancy's energy was 0.3 eV from the measured one on average and up to 1.1 eV off; no alloy or metallic compound was checked, and of magnetic compounds only two oxides, whose O vacancies were 0.3 and 0.9 eV too high."}, "notes": ["It is in a supercell of 60 atoms that repeats every 10.6 Å.", "In the compound the chemical potential of Ge is at most its element's, and wherever it is lower, the vacancy costs less by as much."], "structure": {"cell": {"a": 3.544, "b": 11.077, "c": 8.553}, "sites": [["Zr", "4c", 0, 0.0577, 0.25], ["Zr", "8f", 0, 0.3637, 0.0536], ["Ge", "4c", 0, 0.7462, 0.25], ["O", "4a", 0, 0, 0]], "relaxed_in": "r²SCAN", "starting_structure": "a calculated one from the Open Quantum Materials Database"}, "values": {"formation_energy_with_its_atom_put_in_its_element_eV": 3.63, "the_same_with_no_atom_moved_eV": 4.0, "element_as": "Ge (space group Fd-3m)", "change_of_net_moment_muB": 0.0}, "ground_state": {"method": "r²SCAN", "program": "dft", "energy_above_hull_meV_per_atom": 27, "magnetic_order": "none"}, "notes_on_the_results": {"notes": ["Relaxing moves the nearest atoms: 8 Zr by between 0.16 Å inwards and 0.11 Å outwards. The distances that shorten by 0.4 Å or more, to under 3.6 Å, are 2 O–Zr from 4.47 to 2.30 Å and 1 O–O from 4.28 to 2.64 Å. One further O atom moves by 2.5 Å.", "A learned potential (PET-OMat) gave DFT its first guess. It also pushed the atoms around this vacancy to look for other minima, and the lowest that it reached in that way led DFT to the form that counts. Such a search can miss a still lower one. Also relaxed: the same site from its first guess, 0.08 eV higher (its largest move is Zr's 0.10 Å)."]}, "run_times": {"this_property": ["The learned potential PET-OMat, relaxations of a supercell with a vacancy (59 atoms, 1 defect position): 43 s on 16 vCPUs (AMD EPYC).", "r²SCAN relaxation in a fixed cell, 3 runs (16 k-points, 5 steps): from 34 s to 46 s (both of those: 59 atoms) on 16 vCPUs (AMD EPYC), summing to 2.1 min.", "r²SCAN single point, 8 runs: from 12 s (10 atoms, 864 k-points) to 3.0 min (59 atoms, 144 k-points) on 16 vCPUs (AMD EPYC), summing to 10 min.", "r²SCAN single point (10 atoms, 96 k-points): 10 s on 4 vCPUs (AMD EPYC).", "Together these used 3.5 vCPU-hours.", "Its runs, timed or not, include those on the perfect crystal, but not any shared ones behind its element's energy."]}}